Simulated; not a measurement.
{"formula": "Ba2GdInTe5", "space_group": "Cmc2_1", "property": "a calculation that gave no result", "of": "the band gap in LAK, TASK, mTASK or HLE17, semilocal stand-ins for a hybrid", "method": {"name": "a meta-GGA made for gaps, starting from the crystal as relaxed in r²SCAN+rVV10", "program": "VASP 6.6.1", "settings": {"functional": "HLE17"}, "in_general": "Each meta-GGA is self-consistent on the ground state's structure and magnetic order, without spin–orbit coupling. Against measured gaps, our mean signed errors for s–p semiconductors and for insulators over 4.5 eV were: TASK +0.1 and −0.5 eV, mTASK +0.4 and +0.5, LAK −0.2 and −2.4, HLE17 −0.3 and −1.7, and r²SCAN −0.6 and −2.5. All were low for oxides with empty d shells, and TASK averaged −0.7 in oxides and fluorides. VASP gives the levels, and our own scripts find the band edges. Any check in GPAW calls Libxc through a wrapper of our own for LAK and HLE17, and makes some of its PAW files afresh."}, "notes": ["Its times may leave out other runs that it had begun."], "structure": {"cell": {"a": 4.56, "b": 20.265, "c": 14.185}, "sites": [["Ba", "4a", 0, 0.1189, 0], ["Ba", "4a", 0, 0.1298, 0.3659], ["Gd", "4a", 0, 0.2085, 0.6645], ["In", "4a", 0, 0.4438, 0.2485], ["Te", "4a", 0, 0.048, 0.6315], ["Te", "4a", 0, 0.2925, 0.0196], ["Te", "4a", 0, 0.3102, 0.319], ["Te", "4a", 0, 0.3569, 0.6808], ["Te", "4a", 0, 0.4958, 0.9207]], "relaxed_in": "r²SCAN+rVV10", "starting_structure": "a measured one from the Crystallography Open Database"}, "notes_on_the_results": {"notes": ["It was stopped before it finished."]}, "run_times": {"this_calculation": ["VASP, HLE17 ground state and band-edge search, including its r²SCAN start, unfinished (36 atoms, 8 k-points, spin-polarised): 8.0 h on 60 vCPUs (Intel Xeon)."]}}